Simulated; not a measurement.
{"formula": "K3Cd2PtO6", "space_group": "C2/m", "property": "band gap", "method": {"name": "HSE06, without phonons or spin–orbit coupling", "program": "dft", "known_error": "In our tests HSE06 and r²SCAN disagreed on which magnets are half-metals, as on Co₂MnSi and Co₂FeSi, and we have no test of one spin's gap against measurement."}, "notes": ["HSE06 exaggerates a metal's splitting of the spins, and can make a half-metal of one that really has no such gap, or no moments.", "The calculation keeps the crystal's symmetry, so it could miss a gap that needs orbitals or charges to order, or atoms to pair.", "Spin–orbit coupling, which is left out, can open a gap in a partly filled 4d or 5d shell.", "The remaining notes are on the crystal's structure and ground state.", "Without a U, r²SCAN can turn an insulating oxide or halide with moments into a metal.", "The magnetic orders were compared without spin–orbit coupling, which is strong on Pt, and can change which is lowest.", "r²SCAN can give a metal moments that are too large, or that the real one lacks, and can choose the wrong order."], "caution": "The crystal's structure or ground state is in some doubt; see the notes after the results.", "structure": {"cell": {"a": 5.814, "b": 10.06, "c": 6.223, "beta": 108.2}, "sites": [["K", "2a", 0, 0, 0], ["K", "4g", 0, 0.3267, 0], ["Cd", "4h", 0, 0.166, 0.5], ["Pt", "2d", 0, 0.5, 0.5], ["O", "4i", 0.2716, 0, 0.687], ["O", "8j", 0.2082, 0.3538, 0.6841]], "relaxed_in": "r²SCAN", "starting_structure": "a calculated one from the Alexandria database"}, "values": {"band_gap_eV": 0.0, "gap_of_one_spin_eV": 3.93, "sizes_of_the_largest_moments_within_atomic_spheres_μB": {"Pt": 0.36}}, "ground_state": {"method": "r²SCAN", "program": "dft", "energy_above_hull_meV_per_atom": 0, "band_gap_eV": 0.0, "band_gap_with_spin_orbit_eV": 0.0, "magnetic_order": "ferromagnetic", "kind_of_order_is_decided_in_this_method": false}, "notes_on_the_results": {"notes": ["It is a half-metal in HSE06: the majority spin has a gap of 3.93 eV, with the Fermi level about 0.3 eV above the gap's lower edge.", "In r²SCAN it is a half-metal too.", "The remaining notes are on the crystal's structure and ground state.", "The magnetic order is undecided, since the lowest states are too close to rank with confidence.", "The ground state's Fermi level lies about 0.3 eV below a gap of about 2.4 eV, with 1 hole between them for every 12 atoms.", "Spin–orbit coupling takes the ground state's density of states at the Fermi level from 0.39 to 0.54 per eV per atom.", "Spin–orbit coupling takes the ground state's largest spin moment from 0.31 to 0.21 μB."]}, "run_times": {"this_property": ["HSE06 single point with band energies (12 atoms, 100 k-points, bands at 14 k-points, spin-polarised): 1.9 min on 16 vCPUs (Intel Xeon).", "PBEsol+U single point (12 atoms, 18 k-points, spin-polarised): 9 s on 4 vCPUs (Intel Xeon).", "HSE06 single point (12 atoms, 100 k-points, spin-polarised): 67 s on 16 vCPUs (Intel Xeon).", "Together these used 49 vCPU-minutes."]}}